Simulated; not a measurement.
{"formula": "CaCu2O3", "space_group": "Pmmn", "property": "electric field gradients and quadrupole couplings", "method": {"name": "r²SCAN", "program": "our DFT code", "known_error": "In our tests on 74 crystals, none a known magnet or with a U, 83 quadrupole couplings lay typically 10% from the measured ones, but small ones can be far off, and in four salts with nearly degenerate d orbitals Fe's Mössbauer splittings were mostly 1.6 to 3 times too large."}, "notes": ["The gradients are for atoms at rest. Vzz is the tensor's principal value of largest size. A coupling is the size of eQVzz/h, for the isotope's tabulated quadrupole moment Q (Stone, IAEA, INDC(NDS)-0833, 2021). A site's number counts its element's sites in the structure's order.", "The gradients are those of the magnetic state, whose order, uneven filling of the orbitals or slight distortion can give a site a gradient or an asymmetry that the structure's symmetry forbids. Where it makes a site's atoms differ, the largest is given. An NQR line leaves out the hyperfine field of that order, which would split it.", "The remaining notes are on the crystal's structure and ground state.", "r²SCAN can choose the wrong magnetic order, or give one to a crystal that really has none."], "caution": "Some of these results are doubtful; see the notes after them.", "structure": {"origin_choice": 2, "cell": {"a": 4.046, "b": 10.243, "c": 3.524}, "sites": [["Ca", "2a", 0.25, 0.25, 0.1167], ["Cu", "4e", 0.25, 0.5846, 0.3767], ["O", "2b", 0.25, 0.75, 0.1516], ["O", "4e", 0.25, 0.0844, 0.5912]], "relaxed_in": "r²SCAN", "starting_structure": "a calculated one from the Materials Project"}, "values": {"sites": {"Ca": {"Vzz_1e21_V_per_m2": -2.01, "asymmetry": 1.0, "isotope": "43Ca", "quadrupole_coupling_size_MHz": 1.98, "highest_NQR_line_MHz": 0.38}, "Cu": {"Vzz_1e21_V_per_m2": 4.5, "asymmetry": 0.41, "Vzz_axis": "along a (towards a neighbouring O)", "isotope": "63Cu", "quadrupole_coupling_size_MHz": 24.0, "highest_NQR_line_MHz": 12.3}, "O1": {"Vzz_1e21_V_per_m2": -9.01, "asymmetry": 0.89, "isotope": "17O", "quadrupole_coupling_size_MHz": 5.58, "highest_NQR_line_MHz": 1.5}, "O2": {"Vzz_1e21_V_per_m2": 7.47, "asymmetry": 0.98, "isotope": "17O", "quadrupole_coupling_size_MHz": 4.62, "highest_NQR_line_MHz": 1.23}}}, "ground_state": {"method": "r²SCAN", "program": "our DFT code", "energy_above_hull_meV_per_atom": 36, "magnetic_order": "antiferromagnetic"}, "notes_on_the_results": {"notes": ["By Löwdin's projections, Cu's d orbitals hold 9.34 electrons, and dxy + dx²−y² − (dxz + dyz)/2 − dz² is +0.18, with z along the axis of Vzz. These counts move charge from anions to cations, so they compare only between sites with like neighbours, and to about 0.03 electron. A positive imbalance makes Vzz more positive, but uneven p orbitals, which aren't counted, often outweigh it.", "Where the asymmetry is near 1, Vzz's sign and axis say little.", "The remaining notes are on the crystal's structure and ground state.", "An estimate puts this formula's other structure higher. It rests on a stored DFT result in VASP's r²SCAN, shifted by a fit to the scale of our DFT code's r²SCAN. Only the shift depends on a structure that a learned potential relaxed.", "Without a U, the gap in r²SCAN of a compound with moments on an open d shell can be several times too narrow."]}, "run_times": {"this_property": ["Our DFT code, r²SCAN single point with electric field gradients (24 atoms, 144 k-points, spin-polarised): 18 s on 16 vCPUs (AMD EPYC).", "Our DFT code, r²SCAN single point (24 atoms, 144 k-points, spin-polarised): 26 s on 16 vCPUs (AMD EPYC).", "Together these used 12 vCPU-minutes."]}}